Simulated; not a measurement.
{"formula": "RbKZn2AsP", "space_group": "P3m1", "property": "electric field gradients and quadrupole couplings", "method": {"name": "r²SCAN+rVV10", "program": "dft", "known_error": "In our tests on 74 crystals, 83 quadrupole couplings of various elements lay typically 10% from the measured ones, and within 25% four times in five, though small ones can be far off."}, "notes": ["The gradients are for atoms at rest. Vzz is the tensor's principal value of largest size. A coupling is the size of eQVzz/h, for the isotope's tabulated quadrupole moment Q (Stone, IAEA, INDC(NDS)-0833, 2021). A site's number counts its element's sites in the structure's order."], "caution": "The crystal's structure or ground state is in some doubt; see the notes after the results.", "structure": {"cell": {"a": 4.135, "c": 10.421}, "sites": [["Rb", "1a", 0, 0, 0], ["K", "1a", 0, 0, 0.4942], ["Zn", "1b", "1/3", "2/3", 0.2565], ["Zn", "1c", "2/3", "1/3", 0.7376], ["As", "1b", "1/3", "2/3", 0.7385], ["P", "1c", "2/3", "1/3", 0.2559]], "relaxed_in": "r²SCAN+rVV10", "starting_structure": "a calculated one from the Open Quantum Materials Database"}, "values": {"sites": {"Rb": {"Vzz_1e21_V_per_m2": -6.15, "asymmetry": 0.0, "isotope": "87Rb", "quadrupole_coupling_size_MHz": 19.9, "highest_NQR_line_MHz": 9.93}, "K": {"Vzz_1e21_V_per_m2": -1.55, "asymmetry": 0.0, "isotope": "39K", "quadrupole_coupling_size_MHz": 2.26, "highest_NQR_line_MHz": 1.13}, "Zn1": {"Vzz_1e21_V_per_m2": 13.5, "asymmetry": 0.0, "isotope": "67Zn", "quadrupole_coupling_size_MHz": 39.7, "highest_NQR_line_MHz": 11.9}, "Zn2": {"Vzz_1e21_V_per_m2": 13.6, "asymmetry": 0.0, "isotope": "67Zn", "quadrupole_coupling_size_MHz": 40.1, "highest_NQR_line_MHz": 12.0}, "As": {"Vzz_1e21_V_per_m2": -3.39, "asymmetry": 0.0, "Vzz_axis": "along c", "isotope": "75As", "quadrupole_coupling_size_MHz": 25.5, "highest_NQR_line_MHz": 12.7}, "P": {"Vzz_1e21_V_per_m2": -2.83, "asymmetry": 0.0}}}, "ground_state": {"method": "r²SCAN+rVV10", "program": "dft", "energy_above_hull_meV_per_atom": 9, "magnetic_order": "none"}, "notes_on_the_results": {"notes": ["By Löwdin's projections, As's p orbital along the axis of Vzz holds 1.69 electrons, and the two across it 1.53 each on average. These counts move charge from anions to cations, so they compare only between sites with like neighbours, and to about 0.03 electron. In our tests an imbalance of under 0.2 electron followed the gradient poorly.", "The remaining notes are on the crystal's structure and ground state.", "At its size, the gap in r²SCAN+rVV10 is typically 20 to 40% too narrow, by our tests, and can be under half the real one."]}, "run_times": {"this_property": ["r²SCAN+rVV10 single point with electric field gradients (6 atoms, 243 k-points): 20 s on 4 vCPUs (Intel Xeon).", "r²SCAN+rVV10 single point (6 atoms, 243 k-points): 19 s on 4 vCPUs (Intel Xeon).", "Together these used 2.6 vCPU-minutes."]}}